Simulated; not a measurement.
{"series": "The ions of HfCp2Hₙ, in the gas", "what_changes": "the number of H ligands, n", "about": "These values are gathered from the members' own records, and the series may have further members that aren't given here. A pair of members is compared in the methods that have both. The methods disagree on it if two put it in opposite orders, each by more than any stated margin, and it's otherwise too close to tell if one is within that margin. Signs are counted likewise. A percentage is null where the mean size is within the margin. Agreement between methods doesn't show that they're right.", "quantities": [{"quantity": "the vertical ionisation energy, in eV", "methods_and_checks": ["Single points in PySCF, in a triple-zeta basis with diffuse functions (quadruple zeta for CCSD(T)), on ωB97X-D3(BJ) structures, with a shared spin–orbit shift and, unless the value is vertical, zero-point energy. A member may never have been made. The check that follows covers only the members that are marked as within it. On 24 measured vertical ionisation energies of transition metals' compounds (d⁰ and d¹⁰ halides and oxides, metallocenes and two carbonyls), ωB97M-V is off by a mean of 0.22 eV (2.3%), which passes the limit of 5% that was set beforehand, as do its trends."], "members": [{"member": "HfCp2", "note": "The singlet of HfCp2 lies too close to its triplet to be sure of its spin.", "ωB97M-V": 5.37, "PBE0-D3(BJ)": 5.5, "r²SCAN-D4": 5.61, "B2GP-PLYP-D3(BJ)": 5.45}, {"member": "HfCp2H", "ωB97M-V": 5.7, "PBE0-D3(BJ)": 5.75, "r²SCAN-D4": 5.87, "B2GP-PLYP-D3(BJ)": 5.69}, {"member": "HfCp2H2", "note": "In B2GP-PLYP-D3(BJ), HfCp2H2⁺ at the neutral's structure slid away from the electronic state that it started in.", "ωB97M-V": 8.96, "PBE0-D3(BJ)": 8.65, "r²SCAN-D4": 8.52, "B2GP-PLYP-D3(BJ)": 9.02}], "agreement": {"margin": 0.05, "all methods": {"on_each_member's_sign": {"agree": 3, "disagree": 0}, "on_each_pair's_order": {"agree": 3, "disagree": 0}}, "PBE0-D3(BJ) against ωB97M-V": {"on_each_member's_sign": {"agree": 3, "disagree": 0}, "on_each_pair's_order": {"agree": 3, "disagree": 0}, "mean_difference": -0.0433, "mean_absolute_difference_as_percent_of_the_mean_size": 2.4, "mean_absolute_difference_in_changes_between_members_as_percent_of_their_mean_size": 12.3}, "r²SCAN-D4 against ωB97M-V": {"on_each_member's_sign": {"agree": 3, "disagree": 0}, "on_each_pair's_order": {"agree": 3, "disagree": 0}, "mean_difference": -0.01, "mean_absolute_difference_as_percent_of_the_mean_size": 4.2, "mean_absolute_difference_in_changes_between_members_as_percent_of_their_mean_size": 18.9}, "B2GP-PLYP-D3(BJ) against ωB97M-V": {"on_each_member's_sign": {"agree": 3, "disagree": 0}, "on_each_pair's_order": {"agree": 3, "disagree": 0}, "mean_difference": 0.0433, "mean_absolute_difference_as_percent_of_the_mean_size": 0.7, "mean_absolute_difference_in_changes_between_members_as_percent_of_their_mean_size": 2.5}}}, {"quantity": "the adiabatic ionisation energy, in eV", "methods_and_checks": ["Single points in PySCF, in a triple-zeta basis with diffuse functions (quadruple zeta for CCSD(T)), on ωB97X-D3(BJ) structures, with a shared spin–orbit shift and, unless the value is vertical, zero-point energy. A member may never have been made. Each ion has the lowest form that any start reached. Other isomers weren't searched for, and may lie lower. The check that follows covers only the members that are marked as within it. On 23 measured adiabatic ionisation energies of transition metals' compounds (small oxides, carbonyls, Cp compounds and three monofluorides), ωB97M-V is off by a mean of 0.22 eV (2.9%), which passes the limit of 5% that was set beforehand, as do its trends."], "members": [{"member": "HfCp2", "note": "The singlet of HfCp2 lies too close to its triplet to be sure of its spin.", "ωB97M-V": 5.23, "PBE0-D3(BJ)": 5.31, "r²SCAN-D4": 5.39, "B2GP-PLYP-D3(BJ)": 5.29}, {"member": "HfCp2H", "ωB97M-V": 5.65, "PBE0-D3(BJ)": 5.67, "r²SCAN-D4": 5.78, "B2GP-PLYP-D3(BJ)": 5.64}, {"member": "HfCp2H2", "note": "HfCp2H2⁺ has 1 new H–H contact at a bonding distance (0.82 Å). So this value isn't comparable with an intact ion's.", "ωB97M-V": 6.88, "PBE0-D3(BJ)": 6.72, "r²SCAN-D4": 6.79, "B2GP-PLYP-D3(BJ)": 6.84}], "agreement": {"margin": 0.05, "all methods": {"on_each_member's_sign": {"agree": 3, "disagree": 0}, "on_each_pair's_order": {"agree": 3, "disagree": 0}}, "PBE0-D3(BJ) against ωB97M-V": {"on_each_member's_sign": {"agree": 3, "disagree": 0}, "on_each_pair's_order": {"agree": 3, "disagree": 0}, "mean_difference": -0.02, "mean_absolute_difference_as_percent_of_the_mean_size": 1.5, "mean_absolute_difference_in_changes_between_members_as_percent_of_their_mean_size": 14.5}, "r²SCAN-D4 against ωB97M-V": {"on_each_member's_sign": {"agree": 3, "disagree": 0}, "on_each_pair's_order": {"agree": 3, "disagree": 0}, "mean_difference": 0.0667, "mean_absolute_difference_as_percent_of_the_mean_size": 2.1, "mean_absolute_difference_in_changes_between_members_as_percent_of_their_mean_size": 15.2}, "B2GP-PLYP-D3(BJ) against ωB97M-V": {"on_each_member's_sign": {"agree": 3, "disagree": 0}, "on_each_pair's_order": {"agree": 3, "disagree": 0}, "mean_difference": 0.00333, "mean_absolute_difference_as_percent_of_the_mean_size": 0.6, "mean_absolute_difference_in_changes_between_members_as_percent_of_their_mean_size": 6.1}}}, {"quantity": "the adiabatic electron affinity, in eV", "methods_and_checks": ["Single points in PySCF, in a triple-zeta basis with diffuse functions (quadruple zeta for CCSD(T)), on ωB97X-D3(BJ) structures, with a shared spin–orbit shift and, unless the value is vertical, zero-point energy. A member may never have been made. Each ion has the lowest form that any start reached. Other isomers weren't searched for, and may lie lower. The check that follows covers only the members that are marked as within it. On 36 measured adiabatic electron affinities of transition metals' compounds (mostly oxides and carbonyls, with only two halides), ωB97M-V is off by a mean of 0.20 eV (9.8%), which passes the limit of 12% that was set beforehand, as do its trends."], "members": [{"member": "HfCp2", "note": "HfCp2⁻ holds its electron so weakly that more diffuse functions might bind it markedly more. The singlet of HfCp2 lies too close to its triplet to be sure of its spin.", "ωB97M-V": 0.09, "PBE0-D3(BJ)": 0.3, "r²SCAN-D4": 0.37, "B2GP-PLYP-D3(BJ)": 0.19}, {"member": "HfCp2H", "note": "The methods disagree on the spin of HfCp2H⁻: the singlet is lower in B2GP-PLYP-D3(BJ), by up to 0.05 eV. The relaxed HfCp2H⁻ is taken as the triplet in every method. HfCp2H⁻ holds its electron so weakly that more diffuse functions might bind it markedly more.", "ωB97M-V": 0.1, "PBE0-D3(BJ)": 0.25, "r²SCAN-D4": 0.32, "B2GP-PLYP-D3(BJ)": 0.15}, {"member": "HfCp2H2", "ωB97M-V": 0.2, "PBE0-D3(BJ)": 0.29, "r²SCAN-D4": 0.36, "B2GP-PLYP-D3(BJ)": 0.2}], "agreement": {"margin": 0.05, "all methods": {"on_each_member's_sign": {"agree": 3, "disagree": 0}, "on_each_pair's_order": {"agree": 0, "disagree": 0, "too_close_to_tell": 3}}, "PBE0-D3(BJ) against ωB97M-V": {"on_each_member's_sign": {"agree": 3, "disagree": 0}, "on_each_pair's_order": {"agree": 0, "disagree": 0, "too_close_to_tell": 3}, "mean_difference": 0.15, "mean_absolute_difference_as_percent_of_the_mean_size": 115.4, "mean_absolute_difference_in_changes_between_members_as_percent_of_their_mean_size": 109.1}, "r²SCAN-D4 against ωB97M-V": {"on_each_member's_sign": {"agree": 3, "disagree": 0}, "on_each_pair's_order": {"agree": 0, "disagree": 0, "too_close_to_tell": 3}, "mean_difference": 0.22, "mean_absolute_difference_as_percent_of_the_mean_size": 169.2, "mean_absolute_difference_in_changes_between_members_as_percent_of_their_mean_size": 109.1}, "B2GP-PLYP-D3(BJ) against ωB97M-V": {"on_each_member's_sign": {"agree": 3, "disagree": 0}, "on_each_pair's_order": {"agree": 0, "disagree": 0, "too_close_to_tell": 3}, "mean_difference": 0.05, "mean_absolute_difference_as_percent_of_the_mean_size": 38.5, "mean_absolute_difference_in_changes_between_members_as_percent_of_their_mean_size": 90.9}}}, {"quantity": "the peak of the total cross section for ionisation by electrons, in Å²", "methods_and_checks": ["The binary-encounter-Bethe (BEB) model, on PySCF's Hartree–Fock orbitals with its threshold moved to DFT's ionisation energy, or on G₀W₀'s levels from ωB97X-D3(BJ). Both have core potentials beyond Ne. On 1 measured peak cross section of a transition metal's compound, BEB on Hartree–Fock's levels is off by 0.30 Å² (2.0%), but that is too few to judge."], "members": [{"member": "HfCp2", "note": "The singlet of HfCp2 lies too close to its triplet to be sure of its spin.", "BEB on Hartree–Fock's levels": 27.5, "BEB on G₀W₀'s levels": 31.4}, {"member": "HfCp2H", "BEB on Hartree–Fock's levels": 26.9, "BEB on G₀W₀'s levels": 30.4}, {"member": "HfCp2H2", "BEB on Hartree–Fock's levels": 26.3, "BEB on G₀W₀'s levels": 29.8}], "agreement": {"BEB on G₀W₀'s levels against BEB on Hartree–Fock's levels": {"on_each_member's_sign": {"agree": 3, "disagree": 0}, "on_each_pair's_order": {"agree": 3, "disagree": 0}, "mean_difference": 3.63, "mean_absolute_difference_as_percent_of_the_mean_size": 13.5, "mean_absolute_difference_in_changes_between_members_as_percent_of_their_mean_size": 33.3}}}, {"quantity": "the mean static electronic polarisability, in Å³", "methods_and_checks": ["ωB97M-V without its VV10 term, in PySCF, with all electrons in x2c-TZVPPall and diffuse functions. The polarisability is the electronic part alone, from the dipole in small static fields. The check that follows covers only the members that are marked as within it. On 16 measured polarisabilities (of hydrides, halides, three metallocenes and OsO4), ωB97M-V is off by a mean of 0.31 Å³ (3.6%), which passes the limit of 6% that was set beforehand, as do its trends."], "members": [{"member": "HfCp2", "note": "The singlet of HfCp2 lies too close to its triplet to be sure of its spin.", "ωB97M-V": 23.3}, {"member": "HfCp2H", "ωB97M-V": 21.5}, {"member": "HfCp2H2", "ωB97M-V": 21.1}]}]}